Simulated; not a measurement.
{"formula": "ZnS", "space_group": "P3m1", "property": "point defect", "of": {"defect": "S on Zn's site", "site": ["Zn", "1b", "1/3", "2/3", 0.1251]}, "method": {"name": "DD-RSH-CAM supercell at one k-point, with the atoms held where r²SCAN left them after a search in PBEsol, and corrected for its size", "program": "VASP 6.6.1, with our DFT code for the band gap and the permittivities, and pydefect 0.10.1 for the correction"}, "notes": ["Only the nearest neighbours are listed, so longer bonds may be left out.", "The remaining notes are on the crystal's structure and ground state.", "The gap in r²SCAN is typically 20 to 30% too narrow, by our tests."], "caution": "Some of these results are doubtful; see the notes after them.", "values": {"host_band_gap_eV": 4.1, "stable_charges": [2, 1, 0, -1, -2], "transition_levels": [{"charges": "+2/+1", "above_valence_band_eV": 0.44, "below_conduction_band_eV": 3.66}, {"charges": "+1/0", "above_valence_band_eV": 1.12, "below_conduction_band_eV": 2.97}, {"charges": "0/-1", "above_valence_band_eV": 2.47, "below_conduction_band_eV": 1.63}, {"charges": "-1/-2", "above_valence_band_eV": 2.74, "below_conduction_band_eV": 1.36}]}, "structure": {"cell": {"a": 3.81, "c": 24.91}, "sites": [["Zn", "1a", 0, 0, 0], ["Zn", "1a", 0, 0, 0.2504], ["Zn", "1a", 0, 0, 0.6253], ["Zn", "1b", "1/3", "2/3", 0.1251], ["Zn", "1b", "1/3", "2/3", 0.3755], ["Zn", "1b", "1/3", "2/3", 0.7502], ["Zn", "1c", "2/3", "1/3", 0.5004], ["Zn", "1c", "2/3", "1/3", 0.8751], ["S", "1a", 0, 0, 0.0937], ["S", "1a", 0, 0, 0.3442], ["S", "1a", 0, 0, 0.719], ["S", "1b", "1/3", "2/3", 0.2189], ["S", "1b", "1/3", "2/3", 0.4691], ["S", "1b", "1/3", "2/3", 0.8439], ["S", "1c", "2/3", "1/3", 0.594], ["S", "1c", "2/3", "1/3", 0.9688]], "relaxed_in": "r²SCAN", "starting_structure": "a calculated one from the Materials Project"}, "ground_state": {"method": "r²SCAN", "program": "our DFT code", "energy_above_hull_meV_per_atom": 0, "magnetic_order": "none"}, "notes_on_the_results": {"notes": ["Charges from +4 to −2 were calculated, in a supercell of 112 atoms whose images lie 10.1 Å apart. There, at one mean-value k-point, away from Γ, VASP relaxed 29 defect structures with PBEsol, and then, with r²SCAN, the best at each charge that the defect held. A relaxation stops, often at its first step in the second functional, once it is predicted to gain under 4 meV more in the first or 8 meV in the second, and that gain is counted. One that runs out of steps may have up to 50 meV left. The size correction (after Kumagai and Oba) uses a static permittivity of 8.5 to 8.6 by axis. Of three sites it is on the one that is lowest at a charge of +4, by 0.05 and 0.09 eV in PBEsol. Its other charges were started only there, and on another site its levels may differ. Of the eight sites that Zn has, only three were calculated.", "VASP then ran DD-RSH-CAM on five of the defect's structures and on the perfect cell, with the atoms held. Those are the states that were stable in r²SCAN or might become so, and the hybrid hasn't tested any other charge. The valence-band top is the perfect cell's highest level, moved by r²SCAN's step from its k-point to the true top, and the gap of 4.1 eV is DD-RSH-CAM's by our DFT code. DD-RSH-CAM's share of exact exchange falls from 100% at short range to 18% at long range, which is the inverse of the crystal's electronic permittivity, and is half way between at 0.4 Å.", "As the Fermi level rises through the gap, the defect's charge goes from +2 to +1, then 0, then −1, then −2. (+2/+1) lies 0.44 eV above the valence-band top and 3.66 eV below the conduction-band bottom. (+1/0) lies 1.12 eV above the valence-band top and 2.97 eV below the conduction-band bottom. (0/−1) lies 2.47 eV above the valence-band top and 1.63 eV below the conduction-band bottom. (−1/−2) lies 2.74 eV above the valence-band top and 1.36 eV below the conduction-band bottom.", "Counting from the valence-band top, the study from r²SCAN's energies, in HSE06's gap of 3.4 eV, has (+2/+1) at 0.35 eV; (+1/0) at 0.76 eV; (0/−1) at 1.97 eV; (−1/−2) at 2.01 eV. That puts (+2/+1) 3.04 eV, (+1/0) 2.63 eV, (0/−1) 1.42 eV and (−1/−2) 1.38 eV below HSE06's conduction-band bottom.", "At a charge of +2, it has 2 S at 2.08 to 2.15 Å, where Zn had 4 S at 2.34 Å (of which 2 S are now 2.68 Å away). At a charge of +1, with one unpaired electron and 86% of the atoms' spin on three S, it has 2 S at 2.10 to 2.15 Å, where Zn had 4 S at 2.34 Å (of which 2 S are now 2.84 Å away), and lies 0.4 Å off the site. At a charge of 0, it has 3 S at 2.34 Å, where Zn had 4 S at 2.34 Å (of which 1 S is now 3.22 Å away), and lies 0.8 Å off the site. At a charge of −1, with one unpaired electron and 60% of the atoms' spin on one S, it has 1 S at 2.10 Å, where Zn had 4 S at 2.34 Å (of which 3 S are now 2.62 to 3.23 Å away), and lies 1.0 Å off the site. At a charge of −2, it has 1 S at 2.08 Å and 1 Zn at 2.26 Å, where Zn had 4 S at 2.34 Å (of which 3 S are now 2.77 to 3.39 Å away), and lies 1.6 Å off the site, and one S atom has moved 0.9 Å away from the defect's site.", "At a charge of +2, DD-RSH-CAM leaves a force of 0.9 eV/Å, net of any in the perfect cell, on an atom, so that state might gain up to some tenths of an eV by relaxing.", "Another form of this crystal is 1 meV per atom lower, so this one may be unstable to a distortion that this supercell can't hold."], "on_the_method": {"known_error": "This sort of defect wasn't checked systematically, but donors' levels deeper than 0.1 eV were 0.4 eV from measured ones on average, and anion vacancies' 0.2 eV."}}, "run_times": {"this_property": ["Our DFT code, r²SCAN DFPT permittivity and Born charges with their ground state (16 atoms, 98 k-points, further k-points of its own for the field's response): 42 s on 16 vCPUs (AMD EPYC).", "Our DFT code, RPA@r²SCAN dielectric matrix at one q-point with its ground state (16 atoms, 4 k-points, 1,306 empty bands, 150 eV screening cutoff): 41 s on 16 vCPUs (AMD EPYC).", "Our DFT code, DD-RSH-CAM single point (16 atoms, 36 k-points): 49 s on 16 vCPUs (AMD EPYC).", "Our DFT code, r²SCAN single point (16 atoms, 36 k-points): 10 s on 4 vCPUs (AMD EPYC).", "Our DFT code, HSE06 single point (16 atoms, 36 k-points): 42 s on 16 vCPUs (AMD EPYC).", "Our DFT code, r²SCAN single point with band energies (16 atoms, 144 k-points, bands at 4 k-points): 22 s on 4 vCPUs (AMD EPYC).", "Our DFT code, r²SCAN DFPT Γ-point phonons, permittivity and Born charges with their ground state (16 atoms, 98 k-points, further k-points of its own for the field's response): 89 s on 16 vCPUs (AMD EPYC).", "pydefect, finite-size charge corrections, 31 runs: 2 to 3 s each on 4 vCPUs, summing to 78 s.", "Its runs, timed or not, include those on the perfect crystal, and the semilocal search for the defect's structures."]}}